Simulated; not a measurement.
{"formula": "Ir2ZrAl", "space_group": "P4/mmm", "property": "Bader charges", "method": {"name": "r²SCAN, with Bader's analysis of the density", "program": "our DFT code", "known_error": "In our tests on over 100 crystals, our DFT code's and VASP's mean charges of an element differed by 0.01 e in the median, and by about 0.3 e at most, in perchlorates, where our DFT code's match a calculation with all the electrons."}, "notes": ["A Bader charge is not an oxidation state: in a salt it's usually smaller, and in an alloy it also counts how the atoms share the space.", "Our own script averages the atoms' charges, and gives any maximum of the density on a bond between two like atoms of a non-metal or metalloid to those atoms.", "Electrons between the atoms, as in an electride, count as an atom's unless the density has a maximum there.", "The values leave out spin–orbit coupling."], "caution": "The crystal's structure or ground state is in some doubt; see the notes after the results.", "structure": {"cell": {"a": 3.004, "c": 6.879}, "sites": [["Ir", "2g", 0, 0, 0.2786], ["Zr", "1c", 0.5, 0.5, 0], ["Al", "1d", 0.5, 0.5, 0.5]], "relaxed_in": "r²SCAN", "starting_structure": "a calculated one from the Alexandria database"}, "values": {"mean_charges_e": {"Ir": -1.95, "Zr": 1.68, "Al": 2.21}, "mean_basin_volumes_Å3": {"Ir": 22.6, "Zr": 12.3, "Al": 4.5}}, "ground_state": {"method": "r²SCAN", "program": "our DFT code", "energy_above_hull_meV_per_atom": 39, "magnetic_order": "none"}, "notes_on_the_results": {"notes": ["The remaining notes are on the crystal's structure and ground state.", "Another structure of this formula, one from Alexandria in space group I4/mmm, lies 28 meV per atom below the crystal."]}, "run_times": {"this_property": ["Our DFT code, r²SCAN single point with Bader charges (4 atoms, 3,388 k-points): 19 s on 4 vCPUs (AMD EPYC)."]}}